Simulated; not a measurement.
{"formula": "CeAuPb", "space_group": "P6_3/mmc", "property": "magnetic ground state among collinear orders", "method": {"name": "r²SCAN", "program": "dft", "known_error": "On compounds of Ce, Yb and the actinides in our tests, it told rightly whether a magnet has a net moment or is an antiferromagnet in 29 of 41, and gave moments to 30 of 43 that have no magnetic order."}, "notes": ["The moments are spins alone, and a site's is that within a sphere whose radius is about 0.4 of its atom's shortest bond.", "The values with spin–orbit coupling rest on a further run, with no atom moved and the spins started along c. All the others leave it out. A small change in Ce's spin doesn't show that the coupling matters little.", "A real form can lie above another if it is made at high pressure or temperature. DFT can also misrank two forms, as r²SCAN puts rutile above anatase, and hcp Co above bcc.", "r²SCAN leaves the 4f electron of trivalent Ce at the Fermi level, which can make an insulator a metal. A partly filled 4f shell has several states in r²SCAN, and a calculation can end in one that is up to 0.1 eV per atom above the lowest.", "r²SCAN can give a metal moments that are too large, or that the real one lacks, and can choose the wrong order.", "The moment on Ce is the spin alone, without the orbital moment, which opposes the spin and is usually larger."], "caution": "Some of these results are doubtful; see the notes after them.", "structure": {"cell": {"a": 4.843, "c": 7.887}, "sites": [["Ce", "2a", 0, 0, 0], ["Au", "2c", "1/3", "2/3", 0.25], ["Pb", "2d", "1/3", "2/3", 0.75]], "relaxed_in": "r²SCAN", "starting_structure": "a calculated one from the Materials Project"}, "values": {"magnetic_order": "antiferromagnetic", "kind_of_order_is_decided_in_this_method": false, "net_moment_μB_per_formula_unit": 0.0, "site_moments_μB": {"Ce": [1.13, -1.13]}, "with_spin_orbit": {"sizes_of_spin_moments_μB": {"Ce": 1.09}}, "without_it_on_the_same_k_points": {"sizes_of_spin_moments_μB": {"Ce": 1.14}}, "list_of_orders": [{"order": "the ground state's order (spins opposed in none of the Ce–Ce pairs at 3.94 Å and 2/3 at 4.84 Å)", "energy_meV_per_magnetic_atom": -3.3}, {"order": "parallel spins", "energy_meV_per_magnetic_atom": 0}, {"order": "spins opposed in half of the Ce–Ce pairs at 3.94 Å and none at 4.84 Å", "energy_meV_per_magnetic_atom": 10.5}, {"order": "spins opposed in half of the Ce–Ce pairs at 3.94 Å and 2/3 at 4.84 Å", "energy_meV_per_magnetic_atom": 13.4}, {"order": "spins opposed in all of the Ce–Ce pairs at 3.94 Å and none at 4.84 Å", "energy_meV_per_magnetic_atom": 19.1}]}, "ground_state": {"method": "r²SCAN", "program": "dft", "energy_above_hull_meV_per_atom": 109}, "notes_on_the_results": {"notes": ["By their coarse meshes of k-points, the list's energies can be several meV off.", "The crystal lies 109 meV per atom above another structure of this formula, one built by analogy with a form of GdAuPb, in space group F-43m.", "The magnetic order is undecided, since the states that were compared may fill their orbitals differently. The values are for the one that ends lowest. Spins are parallel out to 3.94 Å, and opposed in 2/3 of the Ce–Ce pairs at 4.84 Å and in 2/3 at 6.25 Å. The spins form alternating (100) layers, 4.2 Å apart.", "This is the lowest state found from seven collinear starts. The list's distances and energies, per Ce, are from rougher runs with fewer k-points, on the structure to which parallel spins first relaxed. With the full k-points, and relaxed only where that promised a gain, this state lies 256 meV per Ce below parallel spins. Relaxing this order promised next to no gain, so its structure is the one to which the parallel start relaxed. The list leaves out further states, from +26 up.", "In our runs on such 4f spins, the parallel order and the best opposed one mostly lie within a few meV, so a difference this large probably comes from another filling of the 4f orbitals. So the order is in doubt."]}}